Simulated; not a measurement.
{"formula": "Y4Ge3Si", "space_group": "Pmm2", "property": "optical response and colour of a metal", "method": {"name": "r²SCAN", "program": "dft", "known_error": "In our tests on 21 metals, its reflectance near 633 nm missed the measured one by 4 percentage points in the median, but by 19 to 28 in copper, TiN and AuAl₂, and in an earlier test by 38 in VN."}, "notes": ["The spectrum is that of independent particles, without local fields or spin–orbit coupling. The free electrons' damping isn't calculated, but taken as 0.1 eV. The transitions between bands are smeared by 0.1 eV, and their lifetimes, which would smooth peaks and dips, are left out.", "A reflectance is a flat surface's at normal incidence, and the colour is that of its mirror reflection in daylight. They and ε are means over polarisations. The film is free-standing and has that mean ε, and the sunlight is AM1.5G. The sphere is far smaller than the wavelength, and a value for a range is a mean over photon energy. The dip is the lowest clear local minimum from 390 to 750 nm, and its place is only rough.", "The lowest plasmon is taken as the first energy at which ε₁ rises through zero with an ε₂ under 2, or under 5 if that zero is sharp. The strongest peak of energy loss can lie far higher. Over 8 eV ε₁ often grazes zero, so the plasmon can be many eV wide, and another zero could have counted. Its energy hasn't been tested against measurement."], "values": {"unscreened_plasma_energy_of_free_electrons_eV": 3.79, "least_unscreened_plasma_energy_over_polarisations_eV": 1.91, "polarisation_of_plasmon_and_onset": "along a", "lowest_plasmon_eV": 15.07, "interband_onset_eV": null, "reflectance_percent": {"450 nm": 45, "550 nm": 40, "633 nm": 40, "650 nm": 40}, "permittivity_at_633_nm": {"ε1": 7.0, "ε2": 12}, "dip_in_reflectance": {"wavelength_nm": 630, "reflectance_percent": 40}, "interband_ε2": {"0.5 eV": 8.9, "0.75 eV": 20, "1 eV": 23, "1.25 eV": 15, "1.5 eV": 13, "2 eV": 12, "3 eV": 16, "5 eV": 9.3}, "colour_CIELAB": {"L*": 70, "a*": 1, "b*": -5, "C*": 5}, "sunlight_absorbed_by_an_opaque_piece_percent": 52, "daylight_through_a_10_nm_film_percent": 33, "width_of_hyperbolic_range_eV": 0.48, "absorption_of_a_small_sphere_in_water_um2_per_um3": {"400 to 700 nm": 12, "700 to 1350 nm": 7.6}, "mean_interband_ε2_from_800_to_2500_nm": 17}, "structure": {"cell": {"a": 3.918, "b": 4.293, "c": 10.683}, "sites": [["Y", "1a", 0, 0, 0], ["Y", "1b", 0, 0.5, 0.4993], ["Y", "1c", 0.5, 0, 0.2762], ["Y", "1d", 0.5, 0.5, 0.7795], ["Ge", "1a", 0, 0, 0.7223], ["Ge", "1b", 0, 0.5, 0.2184], ["Ge", "1c", 0.5, 0, 0.5539], ["Si", "1d", 0.5, 0.5, 0.0582]], "relaxed_in": "r²SCAN", "starting_structure": "a guess, made by putting other elements into another crystal's structure, and relaxing or resizing it with learned potentials"}, "ground_state": {"method": "r²SCAN", "program": "dft", "energy_above_hull_meV_per_atom": 5, "magnetic_order": "none"}, "notes_on_the_results": {"notes": ["The free electrons' plasma energy is 3.79 eV (5.6 along a, 1.9 along b and 2.9 along c). The plasmon is given for light polarised along a, where the crystal conducts best. That polarisation's ε₁ first rises through zero at 1.43 eV, but with an ε₂ of 11 that is too damped to count as a plasmon. The lowest zero that is sharp, or has little loss, is the plasmon at 15.07 eV.", "Up to 8 eV, the mean ε₂ of the transitions between bands has local peaks of 25 at 0.9 eV and 16 at 2.9 eV. For light polarised along a, the ε₂ of the transitions between bands is already over 1 at 0.3 eV, the lowest energy that is looked at, so no onset is given. A clear window, in which it stays under 1 just above the plasmon, is looked for only where the plasmon lies under 5 eV.", "At 633 nm, depending on the polarisation, it reflects 39% along a, 41% along b and 39% along c, a contrast of 3 points by the unrounded values.", "The absorption of a small sphere of it in water has no strong, clear peak between 0.5 and 5 eV, but rises to 53 μm² per μm³ by 5 eV. The sphere's plasmon needs ε₁ near −3.5 and a small ε₂.", "From 0.47 eV to 0.95 eV the crystal is hyperbolic: ε₁ is negative for one polarisation and positive for another, and in both larger in size than ε₂. The loss matters least at 0.68 eV, where ε is −46 + 14i along a, 19 + 11i along b and 31 + 37i along c. Its lower end is set by the positive ε₁, and just beyond it ε is 10 + 11i along b. Its upper end is set by the negative ε₁, and just beyond it ε is −12 + 12i along a."]}, "run_times": {"this_property": ["r²SCAN single point with independent-particle optics (8 atoms, 336 k-points, 168-point k-mesh for the optics, 118 bands, k·p interpolation between the k-points): 98 s on 4 vCPUs (AMD EPYC)."]}}